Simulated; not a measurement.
{"formula": "Nb2Cr3Ru", "space_group": "P6_3/mmc", "property": "plasma frequency and Fermi velocity", "method": {"name": "r²SCAN", "program": "The DFT code and BoltzTraP2 26.3.1", "known_error": "In our tests on 28 metals, its plasma frequencies missed the measured ones by 13% in the median and were mostly too high, most of all in the magnets Fe and FeSn, at 1.7 and 2.6 times the measured."}, "notes": ["BoltzTraP2 interpolated the bands from 3451 irreducible k-points. The sums over the Fermi surface are at 300 K, without spin–orbit coupling. The plasma frequency is Drude's, unscreened. All electrons are taken to have one mean free path λ, which isn't calculated. Correlations that make electrons heavier are left out.", "These are the figures of the magnetic order that is given, and can change much with that order.", "The remaining notes are on the crystal's structure and ground state.", "r²SCAN puts the magnetic metals Cr, Fe and Co too low in energy beside many of their compounds, so one that has been made can seem unstable, most of all where that element is among its competing phases.", "r²SCAN can give a metal moments that are too large, or that the real one lacks, and can choose the wrong order."], "caution": "The crystal's structure or ground state is in some doubt; see the notes after the results.", "structure": {"cell": {"a": 4.933, "c": 8.264}, "sites": [["Nb", "4f", "1/3", "2/3", 0.0615], ["Cr", "6h", 0.827, 0.654, 0.25], ["Ru", "2a", 0, 0, 0]], "relaxed_in": "r²SCAN", "starting_structure": "a calculated one from the Alexandria database"}, "values": {"plasma_frequency_eV": 1.9, "rms_fermi_velocity_1e5_m_per_s": 1.44, "resistivity_times_mean_free_path_1e-16_ohm_m2": 21.2, "lowest_plasma_frequency_eV": 1.64, "highest_plasma_frequency_eV": 2.34, "resistivity_times_mean_free_path_along_best_axis_1e-16_ohm_m2": 15.0, "resistivity_times_mean_free_path_along_worst_axis_1e-16_ohm_m2": 26.8}, "ground_state": {"method": "r²SCAN", "program": "dft", "energy_above_hull_meV_per_atom": 180, "magnetic_order": "antiferromagnetic"}, "notes_on_the_results": {"notes": ["The plasma frequency is 1.64 eV in the ab plane and 2.34 along c, with a root mean square of 1.90. On their own k-mesh, these sums have 0.98 states per eV and atom at the Fermi level.", "The resistivity times λ is 26.8 × 10⁻¹⁶ Ω m² in the ab plane and 15.0 along c, with a harmonic mean of 21.2.", "The remaining notes are on the crystal's structure and ground state.", "In its magnetic order, a distortion strains the crystal by up to 1.1% and shifts atoms by up to 0.05 Å, which is averaged out in the structure that is given."]}, "run_times": {"this_property": ["r²SCAN single point with band energies, 30 runs (24 atoms, 240 k-points, spin-polarised): from 40 s (bands at 73 k-points) to 5.9 min (bands at 252 k-points) on 16 vCPUs, summing to 71 min.", "BoltzTraP2, band interpolation and Boltzmann transport, 4 runs (24 atoms, 34 bands): from 6 s (73 irreducible k-points) to 17 s (1,260 irreducible k-points) on 4 vCPUs (AMD EPYC), summing to 36 s.", "BoltzTraP2, band interpolation and Boltzmann transport (24 atoms, 34 bands, 3,451 irreducible k-points): 47 s on 32 vCPUs (AMD EPYC).", "Together these used 19 vCPU-hours."]}}